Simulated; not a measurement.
{"formula": "Y6AlTe3Se2", "space_group": "C2/m", "property": "orbital make-up of the electronic states", "method": {"name": "r²SCAN+rVV10, with Löwdin's projections of the states", "program": "our DFT code", "known_error": "In our tests on 61 crystals, our DFT code and VASP agreed within 0.05 eV on a centre and 1 point on a share nine times in ten, but another choice of orbitals often changes a share by 10 to 60% of itself, and typically moves a centre by 0.1 eV, or by 0.3 for an early metal's d and 0.7 for a metal's p."}, "notes": ["Our DFT code projects the states on free atoms' orbitals, made orthogonal by Löwdin's method, and our own script averages over energy, so counts and shares are approximate.", "A shell's centre is the mean energy of the middle 80% of its filled states, over all its element's atoms, and its marks are the means around their 10% and 90% points. Its count includes its share of the bonds, so a formally empty shell has one too.", "Energies are from the Fermi level, and states are counted down to −17 eV. A shell may have gaps between its marks, so its centre is a mean and needn't be a level. Weight in a distant band can pull a mark far out, and the centre too.", "Densities of states are of both spins, and are converged to about 5%, except beside narrow peaks and in dips. Those at the Fermi level are averaged over about 0.1 eV, so beside a steep edge they take in its tail.", "The rest of the states lies in shells that aren't named, such as most elements' outer s, or in no orbital, as between the atoms. Most metals' empty p shells aren't projected on, so their neighbours' counts and shares take in part of that weight.", "The d shell of Y is wide enough to take in part of the neighbours' states, so its weight in the filled states and at the Fermi level can be too high.", "These states are calculated without spin–orbit coupling, which would split Se 4p and Te 5p."], "values": {"filled_shells": {"Y 4d": {"electrons_per_atom": 2.1, "centre_eV": -3.07, "lower_mark_eV": null, "upper_mark_eV": -0.4}, "Al 3p": {"electrons_per_atom": 2.5, "centre_eV": -1.27, "lower_mark_eV": -3.4, "upper_mark_eV": -0.5}, "Te 5s": {"electrons_per_atom": 1.6, "centre_eV": -12.59, "lower_mark_eV": -12.9, "upper_mark_eV": -12.1}, "Te 5p": {"electrons_per_atom": 4.5, "centre_eV": -4.2, "lower_mark_eV": -5.6, "upper_mark_eV": -3.1}, "Se 4p": {"electrons_per_atom": 4.6, "centre_eV": -5.15, "lower_mark_eV": -6.1, "upper_mark_eV": -4.1}}, "states_at_the_fermi_level_per_eV_per_atom": 0.45, "mean_states_per_eV_per_atom_in_ranges_from_the_fermi_level": {"−1.5 to 0 eV": 0.45, "−0.3 to 0 eV": 0.4, "0 to 0.3 eV": 0.42, "0 to 1.5 eV": 0.61}, "shares_at_the_fermi_level_percent": {"Y 4d": 80, "Al 3p": 7, "Te 5p": 5, "Se 4p": 2, "the rest": 6}, "states_at_the_fermi_level_per_eV_per_atom_of_its_element": {"Y 4d": 0.71, "Al 3p": 0.4, "Te 5s": 0.005, "Te 5p": 0.085, "Se 4p": 0.054}}, "structure": {"cell": {"a": 18.633, "b": 4.177, "c": 8.602, "beta": 104.76}, "sites": [["Y", "4i", 0.1588, 0, 0.0946], ["Y", "4i", 0.1722, 0, 0.5667], ["Y", "4i", 0.496, 0, 0.7637], ["Al", "2a", 0, 0, 0], ["Te", "2c", 0, 0, 0.5], ["Te", "4i", 0.3307, 0, 0.1699], ["Se", "4i", 0.3318, 0, 0.6651]], "relaxed_in": "r²SCAN+rVV10", "starting_structure": "a calculated one from the Alexandria database"}, "ground_state": {"method": "r²SCAN+rVV10", "program": "our DFT code", "energy_above_hull_meV_per_atom": 49, "magnetic_order": "none"}, "notes_on_the_results": {"notes": ["Part of Y 4d lies far down, among the s bands, which pull its lower mark down to −8.5 eV, so that isn't given as a value.", "Within 1.5 eV of the Fermi level the density of states, per eV and atom and averaged over about 0.1 eV, is highest (1.02) at the upper end of that range. Within 1.5 eV of the Fermi level it is lowest (0.25) at −0.60 eV."]}, "run_times": {"this_property": ["Our DFT code, r²SCAN+rVV10 single point with density of states (12 atoms, 405 k-points, 2,048-point k-mesh for the density of states): 98 s on 16 vCPUs (AMD EPYC)."]}}